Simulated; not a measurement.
{"material": "Os(0001) on PbWO₄(001) (scheelite structure)", "family": "metal films on oxides and halides", "design": {"metal": "Os(0001)", "substrate": "PbWO4(001)"}, "interface": "Os(0001) on PbWO₄(001) (scheelite structure)", "metal_structure": "hcp", "model": "A clean film on a clean face, at 0 K. It is strained to a common cell with at least six of its atoms to a layer, and never to a smaller one or a multiple of that, even where the two lattices match, so it usually meets the face at many different sites. The work of adhesion is the work to part them, or twice the metal's surface energy if that is less. The contact angle follows from it by the Young–Dupré equation.", "method": "r²SCAN+rVV10 with PAW at 450 eV, in the DFT code. The learned potential PET-MAD searched for the face's reconstruction and the film's placing, and DFT relaxed the lowest that it found, with the ceramic's lower half held and the film's outer layers rigid. There is no dipole correction. Each material's crystal and surface energy, and an insulator's band edges, were calculated once beforehand, and aren't among this design's timed runs.", "check_against_measurements": {"summary": "The work of adhesion was compared with published wetting, mostly read at second hand (Harding 1970, Ogino 1973, Li 1992, Gladkikh 2015, and others). Nearly all is of liquid drops, whose works were divided by 0.78, the median ratio of the liquids' measured tensions to the calculated surface energies. On 46 pairs, changes were 0.73 J/m² off, against 0.84 for predicting none, but changes of substrate alone were no better than predicting none, and Fe, Co and Ni on silica came out about 1 J/m² too low. So the least change is supported only for a change of metal. A single contact angle, fitted to all pairs, does better, at 0.60. Pairs that reacted in the laboratory were left out, though some are allowed here, such as Ti on MgO. The angle was not scored, and the height and the barrier are unchecked. Three pairs that were found later, on Y₂O₃ and BaTiO₃, were missed by 0.4 to 0.6 J/m², and leave those figures nearly as they are. Only 16 of the listed crystals were compared, so the rest are unchecked, as are films of Sb, Bi and compounds.", "properties": {"work of adhesion": {"bar": "missed, with an error in a change of 0.73 J/m² where at most 0.45 was allowed, and 73% of signs right where 80% were needed", "least_change_taken_as_resolved": "0.8 J/m²"}}, "failed": {"a work of adhesion's change between two substrates": "an error in a change of 0.68 J/m², against a bar of 0.45 and 0.60 for predicting no change"}}, "warnings": ["There is no Hubbard U, and no spin unless the metal is a magnet, so electrons that pass to the oxide's cations are poorly described.", "There is no spin–orbit coupling, which weakens the bonds of metallic bismuth, and lowers the conduction edge of a compound of lead or bismuth."], "work_of_adhesion_J_per_m2": 1.07, "work_to_part_J_per_m2": 1.07, "work_to_part_before_sides_relax_J_per_m2": 1.52, "work_to_part_by_PET_MAD_J_per_m2": 0.67, "given_back_as_sides_relax_J_per_m2": {"film": 0.04, "ceramic": 0.41}, "contact_angle_degrees": 135, "metal_surface_energy_J_per_m2": 3.64, "ceramic_surface_energy_mean_of_both_faces_J_per_m2": 0.52, "first_layer_above_highest_ceramic_atom_angstrom": 2.14, "first_layer_to_nearest_ceramic_atom": {"Os–O": {"least_angstrom": 2.11, "mean_angstrom": 2.82, "film_atoms": 14, "film_atoms_near_the_least": 6, "near_means_within_angstrom": 0.35}, "Os–Pb": {"least_angstrom": 2.94, "mean_angstrom": 3.56, "film_atoms": 14, "film_atoms_near_the_least": 4, "near_means_within_angstrom": 0.35}, "Os–W": {"least_angstrom": 3.15, "mean_angstrom": 3.84, "film_atoms": 14, "film_atoms_near_the_least": 3, "near_means_within_angstrom": 0.35}}, "in_the_top_angstrom_of_a_cell_of_the_bare_face": "2 O and 1 Pb", "area_angstrom2": 89.2, "film_principal_strains": [0.0357, -0.0473], "angle_as_laid_between_film_shortest_in_plane_bond_and_face_shortest_repeat_degrees": 0.0, "k_mesh": [5, 2, 1], "electron_barrier_with_HSE06_edges_eV": 1.87, "ceramic_HSE06_gap_on_its_mesh_eV": 4.36, "barrier_range_over_the_middle_atoms_eV": 0.45, "barrier_definition": "The bulk's HSE06 conduction edge, lined up on the electrostatic potential at the slab's middle atoms, less the slab's r²SCAN+rVV10 Fermi level. The range is the span of those atoms' line-ups. That span is between single sites of a thin, relaxed slab, and isn't the mean's error. In 173 test designs the innermost atoms alone moved the mean by at most about 0.25 eV.", "bulk_HSE06_and_r2SCAN_edges_seconds_on_16_CPUs": 376, "crystals": ["PbWO₄ is indexed in I41/a, with a = 5.452 Å, c = 11.933 Å, as DFT relaxed it. It started from the Crystallography Open Database's entry 9009813, which PET-MAD relaxed first."], "structure_relaxed_by_PET_MAD": {"cell_angstrom": [[5.452, 0.0, 0.0], [0.0, 16.357, 0.0], [0.0, 0.0, 30.394]], "elements": ["O", "O", "O", "O", "O", "O", "Pb", "Pb", "Pb", "W", "W", "W", "O", "O", "O", "O", "O", "O", "O", "O", "O", "O", "O", "O", "Pb", "Pb", "Pb", "W", "W", "W", "O", "O", "O", "O", "O", "O", "O", "O", "O", "O", "O", "O", "Pb", "Pb", "Pb", "W", "W", "W", "O", "O", "O", "O", "O", "O", "O", "O", "O", "O", "O", "O", "Pb", "Pb", "Pb", "W", "W", "W", "O", "O", "O", "O", "O", "O", "Os", "Os", "Os", "Os", "Os", "Os", "Os", "Os", "Os", "Os", "Os", "Os", "Os", "Os", "Os", "Os", "Os", "Os", "Os", "Os", "Os", "Os", "Os", "Os", "Os", "Os", "Os", "Os", "Os", "Os", "Os", "Os", "Os", "Os", "Os", "Os", "Os", "Os", "Os", "Os", "Os", "Os", "Os", "Os", "Os", "Os", "Os", "Os", "Os", "Os", "Os", "Os", "Os", "Os", "Os", "Os"], "positions_angstrom": [[0.745, 4.11, 5.5], [0.745, 9.562, 5.5], [0.745, 15.014, 5.5], [4.527, 1.806, 5.535], [4.527, 7.258, 5.535], [4.527, 12.71, 5.535], [2.811, 0.134, 6.462], [2.811, 5.586, 6.462], [2.811, 11.039, 6.462], [0.048, 2.879, 6.525], [0.048, 8.331, 6.525], [0.048, 13.784, 6.525], [1.441, 1.945, 7.264], [1.441, 7.398, 7.264], [1.441, 12.85, 7.264], [4.336, 3.741, 7.633], [4.336, 9.194, 7.633], [4.336, 14.646, 7.633], [4.264, 0.895, 8.341], [4.264, 6.348, 8.341], [4.264, 11.8, 8.341], [1.381, 4.74, 8.387], [1.381, 10.192, 8.387], [1.381, 15.645, 8.387], [2.777, 2.765, 9.351], [2.777, 8.217, 9.351], [2.777, 13.67, 9.351], [0.021, 16.353, 9.331], [0.021, 5.448, 9.331], [0.021, 10.901, 9.331], [0.785, 1.264, 10.332], [0.785, 6.716, 10.332], [0.785, 12.168, 10.332], [4.668, 4.189, 10.332], [4.668, 9.641, 10.332], [4.668, 15.094, 10.332], [3.577, 1.164, 11.465], [3.554, 6.611, 11.521], [3.49, 12.196, 11.477], [1.954, 4.231, 11.439], [1.999, 9.617, 11.6], [1.886, 15.245, 11.406], [0.007, 2.698, 12.283], [-0.03, 8.142, 12.315], [0.018, 13.673, 12.271], [2.735, 16.36, 12.501], [2.666, 5.436, 12.519], [2.796, 10.925, 12.515], [1.637, 1.069, 13.489], [1.279, 6.236, 13.332], [1.582, 11.717, 13.569], [3.738, 4.428, 13.605], [4.107, 10.197, 13.488], [3.984, 15.446, 13.45], [4.124, 1.833, 14.289], [3.793, 7.211, 14.221], [4.114, 12.972, 14.608], [1.29, 3.612, 14.393], [1.502, 8.807, 14.96], [1.544, 14.694, 14.001], [0.061, 0.173, 15.603], [0.017, 5.37, 15.448], [0.073, 10.991, 15.489], [2.765, 2.761, 15.048], [2.86, 7.865, 15.593], [2.759, 14.025, 15.14], [2.073, 1.625, 16.252], [2.252, 6.263, 16.272], [1.75, 13.064, 16.255], [3.544, 3.817, 16.262], [4.101, 9.009, 16.278], [3.276, 15.379, 16.206], [-0.656, 1.566, 18.447], [2.045, 1.578, 18.383], [0.842, 3.913, 18.464], [-0.306, 6.244, 18.44], [3.601, 3.893, 18.388], [2.396, 6.254, 18.373], [1.282, 8.631, 18.451], [0.088, 10.928, 18.458], [4.036, 8.623, 18.342], [2.808, 10.915, 18.482], [1.667, 13.238, 18.394], [0.453, 15.566, 18.459], [4.408, 13.245, 18.47], [3.223, 15.567, 18.383], [0.672, 0.805, 20.538], [3.382, 0.792, 20.515], [2.227, 3.131, 20.524], [1.056, 5.482, 20.535], [-0.511, 3.144, 20.55], [3.761, 5.47, 20.511], [2.626, 7.812, 20.509], [1.44, 10.145, 20.573], [-0.12, 7.814, 20.538], [4.163, 10.133, 20.55], [3.004, 12.487, 20.549], [1.838, 14.817, 20.525], [0.293, 12.495, 20.559], [4.545, 14.822, 20.55], [-0.651, 1.58, 22.739], [2.075, 1.58, 22.739], [0.906, 3.916, 22.739], [-0.262, 6.253, 22.739], [3.633, 3.916, 22.739], [2.464, 6.253, 22.739], [1.296, 8.59, 22.739], [0.128, 10.926, 22.739], [4.022, 8.59, 22.739], [2.854, 10.926, 22.739], [1.685, 13.263, 22.739], [0.517, 15.6, 22.739], [4.412, 13.263, 22.739], [3.243, 15.6, 22.739], [0.647, 0.801, 24.894], [3.373, 0.801, 24.894], [2.205, 3.137, 24.894], [1.036, 5.474, 24.894], [-0.522, 3.137, 24.894], [3.762, 5.474, 24.894], [2.594, 7.811, 24.894], [1.426, 10.148, 24.894], [-0.132, 7.811, 24.894], [4.152, 10.148, 24.894], [2.984, 12.484, 24.894], [1.815, 14.821, 24.894], [0.257, 12.484, 24.894], [4.541, 14.821, 24.894]]}, "structure_relaxed_by_DFT": {"cell_angstrom": [[5.452, 0.0, 0.0], [0.0, 16.357, 0.0], [0.0, 0.0, 30.394]], "elements": ["O", "O", "O", "O", "O", "O", "Pb", "Pb", "Pb", "W", "W", "W", "O", "O", "O", "O", "O", "O", "O", "O", "O", "O", "O", "O", "Pb", "Pb", "Pb", "W", "W", "W", "O", "O", "O", "O", "O", "O", "O", "O", "O", "O", "O", "O", "Pb", "Pb", "Pb", "W", "W", "W", "O", "O", "O", "O", "O", "O", "O", "O", "O", "O", "O", "O", "Pb", "Pb", "Pb", "W", "W", "W", "O", "O", "O", "O", "O", "O", "Os", "Os", "Os", "Os", "Os", "Os", "Os", "Os", "Os", "Os", "Os", "Os", "Os", "Os", "Os", "Os", "Os", "Os", "Os", "Os", "Os", "Os", "Os", "Os", "Os", "Os", "Os", "Os", "Os", "Os", "Os", "Os", "Os", "Os", "Os", "Os", "Os", "Os", "Os", "Os", "Os", "Os", "Os", "Os", "Os", "Os", "Os", "Os", "Os", "Os", "Os", "Os", "Os", "Os", "Os", "Os"], "positions_angstrom": [[0.745, 4.11, 5.5], [0.745, 9.562, 5.5], [0.745, 15.014, 5.5], [4.527, 1.806, 5.535], [4.527, 7.258, 5.535], [4.527, 12.71, 5.535], [2.811, 0.134, 6.462], [2.811, 5.586, 6.462], [2.811, 11.039, 6.462], [0.048, 2.879, 6.525], [0.048, 8.331, 6.525], [0.048, 13.784, 6.525], [1.441, 1.945, 7.264], [1.441, 7.398, 7.264], [1.441, 12.85, 7.264], [4.336, 3.741, 7.633], [4.336, 9.194, 7.633], [4.336, 14.646, 7.633], [4.264, 0.895, 8.341], [4.264, 6.348, 8.341], [4.264, 11.8, 8.341], [1.381, 4.74, 8.387], [1.381, 10.192, 8.387], [1.381, 15.645, 8.387], [2.777, 2.765, 9.351], [2.777, 8.217, 9.351], [2.777, 13.67, 9.351], [0.021, 16.353, 9.331], [0.021, 5.448, 9.331], [0.021, 10.901, 9.331], [0.785, 1.264, 10.332], [0.785, 6.716, 10.332], [0.785, 12.168, 10.332], [4.668, 4.189, 10.332], [4.668, 9.641, 10.332], [4.668, 15.094, 10.332], [3.574, 1.149, 11.378], [3.573, 6.614, 11.455], [3.495, 12.173, 11.372], [1.944, 4.223, 11.34], [1.966, 9.607, 11.466], [1.88, 15.218, 11.32], [-0.008, 2.677, 12.33], [-0.031, 8.146, 12.382], [-0.005, 13.671, 12.331], [2.713, 16.35, 12.419], [2.658, 5.427, 12.427], [2.754, 10.914, 12.399], [1.589, 1.041, 13.371], [1.284, 6.218, 13.244], [1.532, 11.706, 13.432], [3.682, 4.422, 13.55], [4.026, 10.179, 13.412], [3.953, 15.453, 13.395], [4.067, 1.833, 14.191], [3.792, 7.241, 14.142], [4.105, 12.987, 14.534], [1.235, 3.589, 14.363], [1.428, 8.75, 14.774], [1.548, 14.672, 13.906], [0.018, 0.248, 15.662], [0.009, 5.364, 15.468], [0.028, 10.987, 15.425], [2.757, 2.795, 14.992], [2.807, 7.89, 15.473], [2.768, 14.068, 15.07], [2.114, 1.644, 16.206], [2.267, 6.286, 16.193], [1.763, 13.101, 16.181], [3.547, 3.847, 16.203], [3.988, 9.072, 16.199], [3.259, 15.438, 16.139], [-0.625, 1.571, 18.359], [2.076, 1.588, 18.322], [0.85, 3.908, 18.373], [-0.27, 6.252, 18.362], [3.633, 3.9, 18.329], [2.428, 6.263, 18.298], [1.265, 8.631, 18.361], [0.13, 10.928, 18.376], [4.053, 8.627, 18.27], [2.843, 10.928, 18.393], [1.677, 13.249, 18.32], [0.486, 15.577, 18.372], [4.431, 13.241, 18.384], [3.254, 15.576, 18.313], [0.664, 0.796, 20.449], [3.402, 0.799, 20.432], [2.228, 3.139, 20.44], [1.058, 5.473, 20.44], [-0.486, 3.137, 20.447], [3.791, 5.48, 20.43], [2.615, 7.806, 20.424], [1.461, 10.142, 20.473], [-0.106, 7.808, 20.448], [4.181, 10.143, 20.45], [3.009, 12.481, 20.444], [1.844, 14.824, 20.444], [0.282, 12.491, 20.446], [4.579, 14.827, 20.454], [-0.652, 1.583, 22.597], [2.074, 1.583, 22.597], [0.906, 3.92, 22.597], [-0.263, 6.256, 22.597], [3.632, 3.92, 22.597], [2.464, 6.256, 22.597], [1.295, 8.593, 22.597], [0.127, 10.93, 22.597], [4.021, 8.593, 22.597], [2.853, 10.93, 22.597], [1.685, 13.267, 22.597], [0.516, 15.603, 22.597], [4.411, 13.267, 22.597], [3.242, 15.603, 22.597], [0.646, 0.804, 24.753], [3.372, 0.804, 24.753], [2.204, 3.141, 24.753], [1.036, 5.478, 24.753], [-0.522, 3.141, 24.753], [3.762, 5.478, 24.753], [2.593, 7.814, 24.753], [1.425, 10.151, 24.753], [-0.133, 7.814, 24.753], [4.151, 10.151, 24.753], [2.983, 12.488, 24.753], [1.814, 14.824, 24.753], [0.257, 12.488, 24.753], [4.541, 14.824, 24.753]]}, "run_times": ["search of a film's placings with PET-MAD (128 atoms): 208 s on 16 vCPUs (AMD EPYC).", "r²SCAN+rVV10 relaxation of a slab, 5 runs (56 to 128 atoms): 58 to 1,208 s each on 16 vCPUs (AMD EPYC, Intel Xeon).", "r²SCAN+rVV10 levels of a slab (128 atoms): 119 s on 16 vCPUs (AMD EPYC)."]}